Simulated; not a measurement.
{"step": "TiCl4* + H* → TiCl3* + HCl*", "face": "C54-TiSi₂(131)", "about": "Part of a network of reactions for the thermal atomic layer deposition of TiSi2 on itself. The slab was cut from the crystal at rev-vdW-DF2's lattice (a = 4.805, b = 8.267, c = 8.541 Å), and is 7.5 Å thick, with its lowest 50% of atoms held and Si and Ti outermost. In rev-vdW-DF2 its surface energy is 10% above that of the lowest face that was tried, (111), at chemical potentials midway between those of the film's equilibria with its two neighbouring solids. In rev-vdW-DF2's tests of this slab with Cl, CO and an adatom, a finer k-mesh than the energies' moved an energy of adsorption by up to 0.01 eV (0.8%), a wider cell (where the site was the same) by 0.008 eV (0.5%), and more held layers by 0.01 eV (0.7%), where the percentages are of those energies' mean size. By rev-vdW-DF2's static energies this ending would take up more Si even at the film's Si-poor limit, so a lone fragment here binds to a face that would probably be partly covered. The film is taken to be this form of the crystal, though it may grow in another, or be amorphous.", "method": "Plane-wave PAW DFT in our DFT code. rev-vdW-DF2 made the structures and vibrations, from starts that learned potentials proposed, and r²SCAN+rVV10, optB88-vdW and RPBE are single points on those structures. optB88-vdW is close kin to rev-vdW-DF2, so their agreement shows little, and RPBE has no dispersion, so it binds large fragments too weakly. A star marks what is adsorbed. Each fragment is alone in its cell on a clean face, where a film that grows is crowded and rough. Energies are electronic, with no zero-point energy unless they say so. The slab is Ti24Si48, with its lowest 36 atoms held, in a cell of 1.11 nm² by 25 Å, with a dipole correction. Its k-mesh is 2×2 shifted for structures and 3×3 shifted for energies, which are extrapolated from a Gaussian smearing of 0.2 eV. Each energy had a search for lower electronic states. rev-vdW-DF2's also tested for a magnet, and the other methods have spin only where it found one. Wavenumbers are with the slab held still, so by the reduced mass the stretch of a bond to one of its atoms is too low, by up to about half where that atom is much the lighter. Reactants and products are each at their lowest found, and apart, from runs that aren't among those timed here. For a metal complex that any cycle doses, a whole silane, H2, O2, O3 and N2O, that is only among the forms in which it lands from the gas. Atoms count as bonded within 1.22 times the sum of their covalent radii plus 0.1 Å, and hollows of different stacking aren't told apart.", "search": "The learned potential PET-MAD began 18 scans and 40 guesses with the bonds half made, and refined the lowest, which it also tried at 24 other places. Another learned potential climbed from 32 copies of the lowest tops. DFT tried 1 of the lowest paths, and a lower one may exist. Moves between sites and conformers are taken to be faster than the step. One calculator jumped between all these structures, which is the likely cause of any warning on its trajectory's energy.", "known_errors": ["Against 15 barriers of small molecules on Ru, Rh, Ir and NiAl, derived from measurements (three are those of functionals that match molecular beams, one of them RPBE), the mean absolute error was 0.41 eV (46% of the mean size) in rev-vdW-DF2, 0.50 (55%) in r²SCAN+rVV10, 0.35 (39%) in optB88-vdW and 0.16 (18%) in RPBE. On average rev-vdW-DF2 put the 7 from the gas 0.56 eV (77%) too low, the 5 splittings on the surface 0.29 eV (31%) too low and the 3 recombinations 0.28 eV (22%) too high. In rev-vdW-DF2, 29 differences between them of over 0.2 eV (0.87 on average) were 58% off, and 86% had the right sign. So rev-vdW-DF2 missed our pass mark (0.2 eV and 25%, with differences under 50% off and 85% right in sign). RPBE met it. Trends between faces are barely tested. No measured case had a halogen, a precursor or a large ligand, or was on Mo or a silicide.", "In all 26 whole reactions that were checked against tabulated enthalpies (of metal halides, carbonyls and RuO₄), all four methods put the way from the gaseous precursor to the film too far uphill, by a mean 1.6 to 1.9 eV a molecule (47% to 57% of the mean size). Their spread doesn't show this error, and how it's shared among the steps is unknown.", "A random 162 steps were searched again on PET-MAD alone, about three times as hard and from another seed. In rev-vdW-DF2 its top was over 0.1 eV lower (about 14% of a typical barrier) in 24, and that much higher in 11. Only 10 of the lower ones were converged saddles that lead to the products, and those were at most 0.5 eV lower.", "As a test of the program alone, VASP made r²SCAN+rVV10 single points on the same structures for 1099 steps of smaller fragments without spin. Its barriers differed from our DFT code's by a mean 0.004 eV (0.6% of their mean size), and by at most 0.03."], "outcome": "On the lowest proposed path DFT couldn't converge this step's saddle, so the barrier is only an estimate, which may be too high or too low. The top is no stationary point: DFT relaxed it with its reacting coordinates held where PET-MAD's path was highest, and with springs on any other bond within the adsorbate that was about to part. ", "in_rev-vdW-DF2": {"apart": {"TiCl4*": "Ti to 2 Si and 3 Ti; Cl to 1 Ti (×3); Cl to 1 Si and 1 Ti", "H*": "H to 2 Ti", "TiCl3*": "Ti to 3 Si and 2 Ti; Cl to 1 Ti (×2)"}, "at_the_top": {"bonds_to_the_slab_Å": {"Ti1–Si(s)": [2.6, 2.77, 2.81], "Ti1–Ti(s)": [3.11, 3.19], "Cl2–Ti(s)": [2.37], "Cl3–Ti(s)": [2.55], "Cl5–Ti(s)": [2.71]}, "own_bonds_Å": {"Ti1–Cl2": 2.39, "Ti1–Cl3": 2.32, "Ti1–Cl4": 2.22, "Cl5–H6": 1.44}, "bader_charge_e": -0.46, "bader_charges_e": {"Ti1": 1.56, "Cl2": -0.62, "Cl3": -0.62, "Cl4": -0.55, "Cl5": -0.43, "H6": 0.21}, "work_function_eV": {"clean": 4.38, "with_it": 5.04}, "d_band_centre_of_the_bonded_atoms_when_clean_eV": 0.95, "largest_move_of_a_slab_atom_Å": 0.25, "wavenumbers_cm-1": "38 50 65 75 80 86 106 128 143 177 193 226 307 334 415 533 669 1037", "structure_Å": "Ti1 0.00 0.00 1.76; Cl2 -0.99 -2.09 2.37; Cl3 2.22 -0.40 2.34; Cl4 -0.91 1.34 3.29; Cl5 3.28 2.52 2.22; H6 3.54 3.69 1.43; Si(s) 1.08 -1.09 -0.59; Si(s) -1.62 0.09 -0.48; Si(s) 0.02 1.94 0.03; Ti(s) 2.63 0.88 0.17; Ti(s) -1.05 -2.35 0.01"}}, "notes": ["HCl* has no energy, as it relaxed to Cl* + H*."], "run_times": ["a search for a fragment's poses with the learned potential PET-MAD (77 atoms): 1,008 s on 16 vCPUs (Intel Xeon).", "a search for a step's saddles with the learned potential PET-MAD (78 atoms): 1,795 s on 16 vCPUs (AMD EPYC).", "rev-vdW-DF2 search for a saddle and its ends in our DFT code, with the learned potential PET-MAD choosing the steps, 2 runs (78 atoms): 790 to 2,207 s each on 16 vCPUs (AMD EPYC).", "rev-vdW-DF2 relaxation of a slab in our DFT code (72 atoms): 31 s on 16 vCPUs (AMD EPYC).", "rev-vdW-DF2 single point on a slab in our DFT code, with a search for lower electronic states, 3 runs (72 to 78 atoms): 14 to 838 s each on 16 vCPUs (AMD EPYC, Intel Xeon).", "r²SCAN+rVV10 single point on a slab in our DFT code, with a search for lower electronic states, 2 runs (72 to 78 atoms): 104 to 404 s each on 16 vCPUs (AMD EPYC, Intel Xeon).", "optB88-vdW single point on a slab in our DFT code, with a search for lower electronic states, 2 runs (72 to 78 atoms): 31 to 58 s each on 16 vCPUs (AMD EPYC, Intel Xeon).", "RPBE single point on a slab in our DFT code, with a search for lower electronic states, 2 runs (72 to 78 atoms): 40 to 67 s each on 16 vCPUs (Intel Xeon).", "searches for saddles and their ends with a learned potential, and not DFT (78 atoms): 29 s on one shared H100.", "rev-vdW-DF2 force constants of an adsorbate by finite differences in our DFT code (78 atoms): 467 s on 16 vCPUs (AMD EPYC)."]}